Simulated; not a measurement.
{"formula": "Cs2HfBr4Cl2", "space_group": "C2/m", "property": "effective masses", "method": {"name": "r²SCAN+rVV10 without spin–orbit coupling or phonons, as the bare bands' conductivity masses, averaged over each edge's carriers at 300 K", "program": "The DFT code and BoltzTraP2 26.3.1", "known_error": "In our tests against HSE06 with spin–orbit coupling, r²SCAN's mean masses were 8% off for the electrons of 12 semiconductors and 13% off for the holes of nine, which were mostly too light."}, "notes": ["A carrier's mass is the harmonic mean over directions.", "The distance to the next band is the least at one k-point, among the states within 0.1 eV of the edge.", "Values are capped at 50 mₑ. A heavier mass is only rough, and the interpolation's noise can make it far too light.", "Coordinates of k are in the reciprocal axes of the conventional cell.", "The remaining notes are on the crystal's structure and ground state.", "The gap of a halide in r²SCAN+rVV10 is typically 25 to 35% too narrow, by our tests."], "structure": {"cell": {"a": 12.824, "b": 7.514, "c": 6.15, "beta": 88.76}, "sites": [["Cs", "4i", 0.3317, 0, 0.2614], ["Hf", "2a", 0, 0, 0], ["Br", "8j", 0.0846, 0.2478, 0.2371], ["Cl", "4i", 0.1566, 0, 0.7663]], "relaxed_in": "r²SCAN+rVV10", "starting_structure": "a calculated one from the Alexandria database"}, "values": {"electron_mass_mₑ": 2.3, "electron_masses_by_direction_mₑ": {"along b": 0.89, "at 21° from [101]": 7.8, "at 18° from [10−1]": 26}, "electron_density_of_states_mass_mₑ": 4.0, "effective_density_of_conduction_states_at_300_K_per_cm3": 2e+20, "conduction_bottom_at": "zone-boundary point k = (1, 0, 0.5)", "distance_to_the_next_conduction_band_eV": 0.1, "hole_mass_mₑ": 2.5, "hole_masses_by_direction_mₑ": {"along b": 1.0, "along c": 4.6, "normal to the bc plane": "over 50"}, "hole_density_of_states_mass_mₑ": 5.9, "effective_density_of_valence_states_at_300_K_per_cm3": 3.6e+20, "valence_top_at": "near k = (0.8, 0, 0.3)", "distance_to_the_next_valence_band_eV": 0.1}, "ground_state": {"method": "r²SCAN+rVV10", "program": "dft", "energy_above_hull_meV_per_atom": 18, "magnetic_order": "none"}, "notes_on_the_results": {"notes": ["Holes, whose edge lies at a point near k = (0.8, 0, 0.3): 1.04 mₑ along b, 4.61 along c and 57 normal to the bc plane, with a harmonic mean of 2.50. Their density-of-states mass, with all bands and valleys, is 5.92 mₑ. At the edge's own wavevector, the next band lies 0.29 eV lower. Among the states within 0.1 eV of the edge, that vertical distance falls to about 0.10 eV."]}, "run_times": {"this_property": ["r²SCAN+rVV10 single point with band energies, 5 runs (9 atoms, 30 k-points): from 12 s (bands at 289 k-points) to 28 s (bands at 320 k-points) on 16 vCPUs (Intel Xeon), summing to 94 s.", "r²SCAN+rVV10 single point with band energies (9 atoms, 30 k-points, bands at 1 k-point): 12 s on 4 vCPUs (Intel Xeon).", "BoltzTraP2, band interpolation and Boltzmann transport (9 atoms, 9 bands, 563 irreducible k-points): 4 s on 4 vCPUs (AMD EPYC).", "Together these used 26 vCPU-minutes."]}}